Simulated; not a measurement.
{"formula": "KCuMgS2", "space_group": "P2/c", "property": "spin–orbit splittings at the band edges", "method": {"name": "r²SCAN with spin–orbit coupling", "program": "our DFT code", "known_error": "In our tests on 11 semiconductors with no atom heavier than tellurium, r²SCAN's split-off energies were typically 5% under the measured ones (in Carrier and Wei, arXiv:cond-mat/0403409), while its gaps are usually too narrow, and its spin splittings have had only one test against measurement (Sakano et al., arXiv:1205.3005)."}, "notes": ["The bands, and so the gap, were made self-consistent with spin–orbit coupling, with no atom moved.", "The crystal has an inversion, which with time reversal keeps every level twofold, so no band's spins are split.", "Coordinates of k are in the reciprocal axes of the conventional cell.", "The remaining notes are on the crystal's structure and ground state.", "r²SCAN puts Cu's and Ag's filled d levels too high, so such a compound's gap is typically 0.6 to 1.1 eV too narrow, and can close."], "structure": {"cell": {"a": 7.121, "b": 5.382, "c": 6.436, "beta": 106.79}, "sites": [["K", "2e", 0, 0.2762, 0.25], ["Cu", "2b", 0.5, 0.5, 0], ["Mg", "2f", 0.5, 0.9954, 0.25], ["S", "4g", 0.2815, 0.216, 0.9321]], "relaxed_in": "r²SCAN", "starting_structure": "a calculated one from the Alexandria database"}, "values": {"r²SCAN_gap_without_the_coupling_eV": 2.78, "r²SCAN_gap_with_the_coupling_eV": 2.76, "valence_top_at": "zone-boundary point k = (0.5, 0, 0)", "conduction_bottom_at": "near k = (0, 0.04, 0)", "valence_spin_splitting_meV": 0, "valence_spin_splitting_coefficient_α_eV_Å": 0, "conduction_spin_splitting_meV": 0, "conduction_spin_splitting_coefficient_α_eV_Å": 0}, "ground_state": {"method": "r²SCAN", "program": "our DFT code", "energy_above_hull_meV_per_atom": 21, "magnetic_order": "none"}, "repeats": [{"of": "a study of the band edges with spin–orbit coupling", "report": ["VASP calculated the crystal again in r²SCAN with spin–orbit coupling, self-consistently and with no atom moved. VASP's levels were taken at the k-points of our DFT code's edges. The bands without the coupling are our DFT code's.", "Band gap with the coupling: 2.77 eV, indirect, from the zone-boundary point k = (0.5, 0, 0) to a point near k = (0, 0.04, 0). At the conduction edge's k-point the direct gap is only 25 meV wider. Here k is in the reciprocal axes of the conventional cell.", "Without the coupling, neither edge is a threefold level that lies clear of the other bands, so no split-off energy is given.", "The crystal has an inversion, which with time reversal keeps every level twofold, so no band's spins are split."]}], "notes_on_the_results": {"notes": ["Without the coupling, neither edge is a threefold level that lies clear of the other bands, so no split-off energy is given."]}, "run_times": {"this_property": ["Our DFT code, r²SCAN+SOC single point with band energies (10 atoms, 48 k-points, with a search for the band edges over many further k-points): 9 s on 16 vCPUs (Intel Xeon)."]}}